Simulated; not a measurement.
{"formula": "Sr3Sm2PuN6", "space_group": "C2/m", "property": "relaxed structure and formation energy", "method": {"name": "r²SCAN", "program": "Our DFT code, and our DFT code for spin–orbit coupling", "known_error": "On compounds of Pa to Cm in our tests, with or without rVV10, it missed over 50 measured formation enthalpies by 0.07 to 0.08 eV per atom and 147 volumes by 2.2% on average."}, "notes": ["A learned potential took the relaxation's first steps, and DFT finished it. No distortion of lower symmetry was looked for, except any that an order of spins or orbitals brings, so the crystal may be unstable against one.", "The values with spin–orbit coupling rest on a further run, with no atom moved and the spins started along c. All the others leave it out. With Pa to Cm we haven't tested the coupling's effect on the formation energy against measurement, and it can differ much between functionals and between programs.", "The hull is built from a list of measured and predicted phases of these elements, in the same method. Most of those were relaxed by a learned potential and then loosely by DFT, which in a few left the potential's cell as it was.", "The density takes Pu's mass number as 244.", "A label such as Sr1 counts that element's sites, in the structure's order.", "Our list of phases has no other structure of this formula, so none was compared.", "Sm is calculated as trivalent, with its 4f electrons held in the core, so their moment and levels are left out. Its PAW file is pslibrary's, regenerated with an added f projector that was set by agreement with VASP.", "A partly filled 5f shell has several states in r²SCAN, and a calculation can end in one that is up to 0.1 eV per atom above the lowest, with another gap and another ranking of the magnetic orders.", "The moments on plutonium are the spins alone, without the orbital moment, which opposes the spin and is usually as large or larger. The real moments on plutonium, and their order, may be quite different, or they may vanish.", "Plutonium has no stable isotope, so this crystal is radioactive.", "With spin–orbit coupling a gap in r²SCAN is usually too narrow, so it needn't be nearer the real one than the gap without.", "r²SCAN can choose the wrong magnetic order, or give one to a crystal that really has none."], "caution": "Some of these results are doubtful; see the notes after them.", "structure": {"cell": {"a": 6.19, "b": 10.779, "c": 6.345, "beta": 109.11}, "sites": [["Sr", "2a", 0, 0, 0], ["Sr", "4g", 0, 0.3332, 0], ["Sm", "4h", 0, 0.1684, 0.5], ["Pu", "2d", 0, 0.5, 0.5], ["N", "4i", 0.2739, 0, 0.7016], ["N", "8j", 0.2232, 0.3468, 0.7112]], "relaxed_in": "r²SCAN", "before_relaxation": {"source": "a calculated one from the Alexandria database", "space_group": "C2/m", "cell": {"a": 6.228, "b": 10.79, "c": 6.37, "beta": 109.12}, "sites": [["Sr", "2a", 0, 0, 0], ["Sr", "4g", 0, 0.3342, 0], ["Sm", "4h", 0, 0.1671, 0.5], ["Pu", "2d", 0, 0.5, 0.5], ["N", "4i", 0.27, 0, 0.7035], ["N", "8j", 0.22, 0.3491, 0.7078]]}}, "values": {"formation_energy_eV_per_atom": -1.273, "energy_above_hull_meV_per_atom": 3, "band_gap_eV": 0.45, "gap_is_direct": false, "least_direct_gap_eV": 0.65, "density_g_per_cm3": 7.4, "volume_Å3_per_atom": 16.67, "magnetic_order_without_4f_moments": "ferromagnetic", "kind_of_order_is_decided_in_this_method": false, "net_moment_without_4f_moments_μB_per_formula_unit": 2.0, "formation_energy_with_spin_orbit_eV_per_atom": -1.309, "band_gap_with_spin_orbit_eV": 0.32, "dimensions_of_bonding": 3, "is_polar": false, "nearest_neighbours_Å": {"Pu–N": 2.18, "Sm–N": 2.49, "Sr–N": 2.64}, "neighbours": {"Sr1": "6 N (4 at 2.64 and 2 at 2.93 Å) [SrN₆ octahedron, uneven bonds, angles 77 to 103°]", "Sr2": "6 N (2 at 2.64, 2 at 2.65 and 2 at 2.83 Å) [SrN₆ octahedron, angles 75 to 101°]", "Sm": "6 N (2 at 2.49, 2 at 2.50 and 2 at 2.53 Å), 3 Sm (2 at 3.56 and 1 at 3.63 Å), 3 Pu (1 at 3.57 and 2 at 3.59 Å) and 6 Sr (4 at 3.64 and 2 at 3.65 Å) [SmN₆ octahedron, angles 76 to 98°]", "Pu": "6 N (2 at 2.18 and 4 at 2.28 Å) and 6 Sm (2 at 3.57 and 4 at 3.59 Å) [PuN₆ octahedron]", "N1": "1 Pu at 2.18 Å, 2 Sm at 2.53 Å and 3 Sr (2 at 2.65 and 1 at 2.93 Å)", "N2": "1 Pu at 2.28 Å, 2 Sm at 2.49 and 2.50 Å and 3 Sr (2 at 2.64 and 1 at 2.83 Å)"}, "shortest_distances_of_other_pairs_Å": {"Sr–Sr": 3.58, "Sr–Pu": 3.64}, "lowest_mixture_of_other_formulas": [{"formula": "Sr4PuN5", "space_group": "I4", "share_of_atoms": 0.556, "formation_energy_eV_per_atom": -0.988, "structure_is_from": "Alexandria"}, {"formula": "SmN", "space_group": "Fm-3m", "share_of_atoms": 0.333, "formation_energy_eV_per_atom": -1.738, "structure_is_from": "the Materials Project"}, {"formula": "SrPuN2", "space_group": "R-3m", "share_of_atoms": 0.111, "formation_energy_eV_per_atom": -1.328, "structure_is_by_analogy": true}], "energy_above_that_mixture_meV_per_atom": 3}, "notes_on_the_results": {"notes": ["Through its 6 N, each Sr shares edges with 6 Sr, 4 Sm and 2 Pu, and corners with 4 Sm and 2 Pu. Through its 6 N, Sm shares edges with 6 Sr, 3 Sm and 3 Pu, and corners with 6 Sr. Through its 6 N, Pu shares edges with 6 Sr and 6 Sm, and corners with 6 Sr.", "The formation energy is relative to fcc Sr (ferromagnetic in r²SCAN, unlike the real metal; the moments lower that metal by about 8 meV per Sr atom), rhombohedral Sm (with weak antiferromagnetic 5d moments in r²SCAN; another order or stacking of that metal may lie slightly lower), distorted δ-Pu (not its usual form, antiferromagnetic in r²SCAN, unlike the real metal) and N₂ molecules.", "Formation energies here have false steps from one lanthanide to the next. The energy above the hull mostly cancels these steps. These calculations overstate the lanthanides' contraction. In our r²SCAN tests against measured cells, insulators' volumes were typically 2% too large with Pr or Nd and 1 to 2% too small with Dy to Tm, against 0.5% too large with Y, La or Lu. Sm's empty 4f level may really lie below the conduction band, and narrow the gap.", "The magnetic order is undecided, since an order that lay near or below parallel spins in rougher runs has no final run on this structure.", "A distortion to a lower symmetry strains the crystal by up to 0.5% and shifts atoms by up to 0.09 Å, which is averaged out in the structure that is given. Before that averaging, Pu has 6 N (2 at 2.18, 2 at 2.19 and 2 at 2.38 Å).", "The band gap is indirect, from a point near k = (0.62, 0.17, −0.51) to the zone-boundary point k = (0, 0, 0.5). Both edges of the gap belong to the majority spin. The least direct gap within one spin lies at a point near k = (0.37, 0.81, −0.37). r²SCAN puts the filled 5f levels of plutonium too high and the empty ones too low, so the real gap may be much wider than r²SCAN's. Here k is in the reciprocal axes of the conventional cell.", "Spin–orbit coupling changes the gap by at most a third, and on average narrows the direct gaps by under a third of the least one, so the bands are taken not to be inverted by it.", "The earlier builds can't add it with PAW files that hold 4f electrons in the core. The runs started from the ground state's moments, but not from its filling of the f orbitals, and may have ended in another. The two runs' gaps are 0.40 eV with the coupling and 0.53 eV without it, and the gap that is given adds that change to the ground state's own. The run with the coupling was started afresh, and also from the state without it. They ended up to 1.0 meV per atom apart, and the lowest is given, though there may be lower states. The spins' common axis was held where it started, and another may be lower in energy."]}, "run_times": {"relaxation_and_ground_state": ["The learned potential PET-OMat, first guess at the structure, which DFT may not use (12 atoms): 11 s on 4 vCPUs (AMD EPYC).", "Our DFT code, r²SCAN single point, 6 runs (12 atoms): from 18 s (100 k-points, light settings) to 2.8 min (60 k-points, spin-polarised) on 4 vCPUs (Intel Xeon), summing to 6.2 min.", "Our DFT code, r²SCAN single point, 20 runs (spin-polarised): from 13 s (12 atoms, 128 k-points, light settings) to 3.3 min (48 atoms, 24 k-points, light settings) on 16 vCPUs (Intel Xeon), summing to 28 min.", "Our DFT code, r²SCAN relaxation (12 atoms, 96 k-points, spin-polarised, 10 steps): 2.0 min on 16 vCPUs (Intel Xeon).", "Our DFT code, r²SCAN relaxation (24 atoms, 60 k-points, spin-polarised, 11 steps): 6.2 min on 32 vCPUs (AMD EPYC).", "Our DFT code, r²SCAN relaxation, with its SCF unconverged (24 atoms, 60 k-points, spin-polarised): 2.3 min on 16 vCPUs (Intel Xeon).", "Our DFT code, r²SCAN single point with band energies, 3 runs (12 atoms, 210 k-points, spin-polarised): from 53 s (bands at 37 k-points) to 1.9 min (bands at 376 k-points) on 16 vCPUs (Intel Xeon), summing to 4.0 min.", "Our DFT code, r²SCAN single point with band energies (12 atoms, 4×4×4 k-mesh, bands at 19 k-points, spin-polarised): 2.2 min on 4 vCPUs (Intel Xeon).", "Our DFT code, r²SCAN+SOC single point with band energies, 2 runs (12 atoms, 4×4×4 k-mesh, bands at 19 k-points, with a search for the band edges over many further k-points): 4.2 min (after an SCF without the coupling) and 6.8 min on 4 vCPUs (Intel Xeon).", "Together these used 14 vCPU-hours."]}}